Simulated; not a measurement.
{"formula": "Pd5Se", "space_group": "C2/m", "property": "phonon spectrum", "method": {"name": "harmonic phonons by finite displacements in r²SCAN", "program": "Our DFT code for the forces and phonopy 4.13 for the interpolation, with our own scripts for the force constants and sums", "known_error": "In our tests of r²SCAN, 11 of 136 crystals with a measured structure had an imaginary mode, and in 7 crystals whose lowest mode was at 20i to 73i cm⁻¹, VASP's lay within 9 cm⁻¹ of it."}, "notes": ["The force constants are from frozen waves at 14 distinct wavevectors, on a superlattice that is at least 10 Å across.", "The electrons are smeared by 0.15 eV, which weakens any anomaly that comes from the Fermi surface.", "The zone's boundary is listed only where a wave doubles the cell.", "In a metal an imaginary mode can depend on the functional: in our test on a compound without moments, one of about 70i cm⁻¹ in r²SCAN was a real 75 in PBEsol.", "The k-points can move a metal's low modes far: in our tests a denser mesh raised one by half in one metal, and made a large imaginary one real in another.", "The dispersion's lines are in the reciprocal axes of the conventional cell, and run from Γ up to the wave that doubles the primitive cell. A point with * is interpolated, which is least sure for the lowest branches, and can make a real mode imaginary.", "A negative frequency is an imaginary one.", "Wavevectors q are in the reciprocal axes of the conventional cell."], "caution": "Some of these results are doubtful; see the notes after them.", "values": {"has_imaginary_modes": true, "most_imaginary_frequency_cm-1": -47, "most_imaginary_at": "q = (1/2, 1/2, 0)", "highest_frequency_cm-1": 212, "optical_frequencies_at_gamma_cm-1": [-14, 74, 75, 90, 98, 111, 117, 125, 132, 156, 161, 177, 182, 200, 210], "frequencies_at_zone_boundary_cm-1": {"q = (1/2, 1/2, 0)": [-47, 34, 45, 60, 84, 88, 95, 100, 106, 114, 126, 128, 159, 161, 166, 195, 209, 211], "q = (1/2, 1/2, 1/2)": [24, 56, 67, 67, 85, 92, 100, 103, 116, 117, 128, 137, 158, 170, 176, 181, 187, 205], "q = (0, 0, 1/2)": [40, 55, 58, 74, 81, 93, 104, 105, 118, 126, 134, 138, 152, 156, 160, 181, 197, 209], "q = (1, 0, 0)": [45, 57, 57, 63, 75, 77, 93, 98, 108, 112, 122, 133, 147, 153, 191, 197, 202, 211], "q = (1, 0, 1/2)": [47, 47, 51, 59, 83, 93, 96, 102, 103, 115, 138, 142, 155, 162, 168, 176, 181, 204]}, "dispersion_cm-1": {"(ζ, 0, 0)": {"ζ = 0": [-14, 0, 0, 0, 74, 75, 90, 98, 111, 117, 125, 132, 156, 161, 177, 182, 200, 210], "ζ = 1/4*": [-15, 17, 22, 49, 73, 76, 83, 98, 111, 114, 123, 140, 150, 157, 180, 186, 200, 210], "ζ = 1/2": [7, 33, 41, 69, 78, 78, 90, 98, 103, 111, 121, 138, 145, 155, 184, 193, 199, 211], "ζ = 3/4*": [36, 44, 55, 64, 78, 82, 92, 98, 101, 120, 125, 132, 136, 158, 188, 198, 199, 211], "ζ = 1": [45, 57, 57, 63, 75, 77, 93, 98, 108, 112, 122, 133, 147, 153, 191, 197, 202, 211]}, "(0, ζ, 0)": {"ζ = 0": [-14, 0, 0, 0, 74, 75, 90, 98, 111, 117, 125, 132, 156, 161, 177, 182, 200, 210], "ζ = 1/4*": [-19, 27, 41, 61, 78, 84, 90, 102, 117, 120, 124, 131, 135, 159, 176, 198, 204, 208], "ζ = 1/2": [-40, 35, 51, 62, 68, 89, 92, 98, 109, 117, 129, 135, 148, 156, 182, 198, 205, 206], "ζ = 7/12*": [-40, 35, 55, 57, 66, 87, 91, 97, 106, 113, 127, 135, 157, 161, 178, 196, 204, 204], "ζ = 3/4*": [-8, 44, 51, 60, 69, 80, 91, 96, 104, 115, 121, 132, 156, 163, 185, 191, 201, 206], "ζ = 1": [45, 57, 57, 63, 75, 77, 93, 98, 108, 112, 122, 133, 147, 153, 191, 197, 202, 211]}, "(0, 0, ζ)": {"ζ = 0": [-14, 0, 0, 0, 74, 75, 90, 98, 111, 117, 125, 132, 156, 161, 177, 182, 200, 210], "ζ = 1/8*": [13, 18, 18, 39, 76, 77, 92, 95, 113, 115, 127, 134, 151, 161, 177, 185, 197, 211], "ζ = 1/4*": [29, 35, 36, 70, 81, 87, 93, 96, 107, 122, 129, 140, 142, 160, 177, 188, 191, 211], "ζ = 3/8*": [37, 48, 51, 78, 80, 94, 98, 104, 113, 123, 132, 137, 144, 159, 172, 180, 195, 209], "ζ = 1/2": [40, 55, 58, 74, 81, 93, 104, 105, 118, 126, 134, 138, 152, 156, 160, 181, 197, 209]}}, "density_of_states": {"bin_width_cm-1": 20, "percent_of_modes": [1, 4, 9, 10, 15, 13, 11, 9, 8, 10, 7], "percent_imaginary": 2.2}, "mean_frequency_cm-1": null, "zero_point_energy_meV_per_atom": null, "vibrational_entropy_J_per_K_mol_atoms": null, "isochoric_heat_capacity_J_per_K_mol_atoms": null}, "structure": {"cell": {"a": 9.22, "b": 4.381, "c": 5.435, "beta": 122.8}, "sites": [["Pd", "2a", 0, 0, 0], ["Pd", "4i", 0.3076, 0, 0.6737], ["Pd", "4i", 0.3586, 0, 0.2065], ["Se", "2c", 0, 0, 0.5]], "relaxed_in": "r²SCAN", "starting_structure": "a calculated one from the Alexandria database"}, "ground_state": {"method": "r²SCAN", "program": "our DFT code", "energy_above_hull_meV_per_atom": 48, "magnetic_order": "none"}, "notes_on_the_results": {"notes": ["The imaginary modes weren't calculated again with more k-points, although too few can make one where the bands are steep.", "There are imaginary modes at 6 of the 14 wavevectors that were calculated. The lowest calculated mode is 47i cm⁻¹ at q = (1/2, 1/2, 0). It has 59% of its kinetic energy on Se and 41% on Pd. Se moves furthest. So the crystal, as calculated, would distort at 0 K, unless zero-point motion prevents it. Heat can make such a structure stable, which harmonic phonons can't show.", "The sums over the modes don't count as values, since they need every mode to be real. With every imaginary mode, which is 2.2% of all, taken as a real one of the same size, the sums over the zone give a mean frequency of 118 cm⁻¹, a zero-point energy of 21.9 meV per atom, and at 298 K an entropy of 42.7 and a heat capacity of 24.2 J/(K·mol of atoms)."]}, "run_times": {"this_property": ["Our DFT code, r²SCAN single point, 117 runs: from 14 s (6 atoms, 1,152 k-points) to 8.0 min (24 atoms, 288 k-points) on 16 vCPUs, summing to 3.7 h.", "phonopy, phonon spectrum and thermal properties from given force constants (6 atoms): 3 s on 4 vCPUs (AMD EPYC).", "phonopy, phonon density of states from given force constants (6 atoms): 2 s on 4 vCPUs (AMD EPYC).", "phonopy, phonon dispersion from given force constants (6 atoms): 2 s on 4 vCPUs (AMD EPYC).", "Together these used 59 vCPU-hours."]}}